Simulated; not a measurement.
{"formula": "Bi2Si2O7", "space_group": "C2/m", "property": "point defect", "of": {"defect": "interstitial O"}, "method": {"name": "HSE06 supercell at one k-point, with the atoms held where r²SCAN left them after a search in PBEsol, and corrected for its size", "program": "VASP 6.6.1, with our DFT code for the band gap and the permittivities, and pydefect 0.10.1 for the correction"}, "notes": ["Charges from +2 to −2 were calculated, in a supercell of 88 atoms whose images lie 10.8 Å apart. There, at one mean-value k-point, away from Γ, VASP relaxed 15 defect structures with PBEsol, and then, with r²SCAN, the best at each charge that the defect held. A relaxation stops, often at its first step in the second functional, once it is predicted to gain under 4 meV more in the first or 8 meV in the second, and that gain is counted. One that runs out of steps may have up to 50 meV left. The size correction (after Kumagai and Oba) uses a static permittivity of 11 to 26 by axis.", "Each charge's spin was chosen at a k-point that splits degenerate levels, and in PBEsol unless another came close there, so a higher one may be the true one. Only its likeliest places were calculated, so a lower one may have been missed. Only the nearest neighbours are listed, so longer bonds may be left out.", "In such a compound of Bi, HSE06's gap may be too wide as well as too narrow, and the levels' depths err with it.", "The remaining notes are on the crystal's structure and ground state.", "With spin–orbit coupling a gap in r²SCAN is usually too narrow, so it needn't be nearer the real one than the gap without."], "caution": "Some of these results are doubtful; see the notes after them.", "values": {"host_band_gap_eV": 3.48, "stable_charges": [1, 0, -2], "transition_levels": [{"charges": "+1/0", "above_valence_band_eV": 0.14, "below_conduction_band_eV": 3.34}, {"charges": "0/-2", "above_valence_band_eV": 1.36, "below_conduction_band_eV": 2.12}]}, "structure": {"cell": {"a": 7.093, "b": 9.271, "c": 4.714, "beta": 99.98}, "sites": [["Bi", "4g", 0, 0.306, 0], ["Si", "4i", 0.2185, 0, 0.4285], ["O", "2c", 0, 0, 0.5], ["O", "4i", 0.3692, 0, 0.7355], ["O", "8j", 0.2503, 0.1455, 0.251]], "relaxed_in": "r²SCAN", "starting_structure": "a calculated one, made by putting other elements into a structure from the Materials Project or the Crystallography Open Database and relaxing it with the learned potential PET-OMat"}, "ground_state": {"method": "r²SCAN", "program": "our DFT code", "energy_above_hull_meV_per_atom": 53, "magnetic_order": "none"}, "notes_on_the_results": {"notes": ["VASP then ran HSE06 on four of the defect's structures and on the perfect cell, with the atoms held. Those are the states that were stable in r²SCAN or might become so, and the hybrid hasn't tested any other charge. The valence-band top is the perfect cell's highest level, moved by r²SCAN's step from its k-point to the true top, and the gap of 3.5 eV is HSE06's by our DFT code. These values leave out spin–orbit coupling, which narrows the ground state's gap by 0.46 eV.", "As the Fermi level rises through the gap, the defect's charge goes from +1 to 0, then −2. (+1/0) lies 0.14 eV above the valence-band top and 3.34 eV below the conduction-band bottom. (0/−2) lies 1.36 eV above the valence-band top and 2.12 eV below the conduction-band bottom. It takes more than one electron at once (negative U), and there the charge −1 lies 0.19 eV higher.", "Counting from the valence-band top, the study from r²SCAN's energies, in the same gap, has (+1/0) at 0.36 eV; (0/−1) at 1.26 eV; (−1/−2) at 1.27 eV.", "At a charge of −2, it has 2 Bi at 2.07 Å. At a charge of 0, it has 1 O at 1.47 Å, and 2 O atoms have moved 0.8 Å away from it. At a charge of +1, with one unpaired electron and 33% of the atoms' spin on one O, it has 1 O at 1.42 Å, and 2 O atoms have moved 0.8 Å away from it.", "At a charge of +1, HSE06 leaves a force of 1.0 eV/Å, net of any in the perfect cell, on an atom, so that state might gain up to some tenths of an eV by relaxing.", "The remaining notes are on the crystal's structure and ground state.", "Without spin–orbit coupling, a wide gap in r²SCAN of an oxide of Bi is typically within about 10% of the measured edge of absorption."], "on_the_method": {"known_error": "This sort of defect wasn't checked systematically, but donors' levels deeper than 0.1 eV were 0.3 eV from measured ones on average, and anion vacancies' 0.5 eV."}}, "run_times": {"this_property": ["Our DFT code, r²SCAN single point (11 atoms, 75 k-points): 6 s on 4 vCPUs (Intel Xeon 6975P-C).", "Our DFT code, HSE06 single point with band energies (11 atoms, 75 k-points, bands at 2 k-points): 27 s on 16 vCPUs (AMD EPYC).", "Our DFT code, r²SCAN single point with band energies (11 atoms, 128 k-points, bands at 4 k-points): 7 s on 4 vCPUs (Intel Xeon 6975P-C).", "Our DFT code, r²SCAN DFPT Γ-point phonons, permittivity and Born charges with their ground state (11 atoms, 96 k-points, further k-points of its own for the field's response): 25 s on 16 vCPUs (AMD EPYC).", "pydefect, finite-size charge corrections, 17 runs: 2 to 3 s each on 4 vCPUs, summing to 37 s.", "Its runs, timed or not, include those on the perfect crystal, and the semilocal search for the defect's structures."]}}